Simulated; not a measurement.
{"material": "amorphous Si₀.₇In₀.₃O₁.₈₅ on monolayer MoS₂", "family": "amorphous insulators on monolayer channels", "design": {"channel": "MoS2", "host": "Si", "guest": "In", "share": 0.3, "nitrogen": 0}, "what": "one periodic stack of amorphous Si₀.₇In₀.₃O₁.₈₅ and monolayer MoS₂, with two interfaces", "formula": "In14Mo12H8O89S24Si32", "method": "A stack is periodic, with one perfect trigonal prismatic sheet of 12 formula units between the two faces of a film of the insulator. The film was melted and quenched alone by the learned potential PET-MAD, with every mass set to 25 u, and four hydrogens on each face, which extra anions balance (two H₂O in an oxide). Restraints kept it within 21 Å, the anions apart, and each hydrogen on an anion near its face. That potential, with D3's dispersion, laid the sheet on the film and set the stack's height. Then r²SCAN+rVV10 relaxed its atoms for up to about eight steps at Γ, and r²SCAN at one other k-point lined up the sheet and the film's middle by the potentials at their atoms. The insulator's edges are medians over 6 cells of the glass alone, which PET-MAD quenched and r²SCAN relaxed. They are from PBE0 with 1/ε∞ of exact exchange, in one snapshot of PET-MAD's zero-point and 300 K vibrations. The sheet is cut from the 2H crystal, as r²SCAN+rVV10 relaxes that. Its edges are the free sheet's in HSE06, each moved as spin–orbit coupling moves r²SCAN's. The code is our DFT code, but for the crystal, the spin–orbit shifts and the glass's ε∞, which are VASP's.", "check_against_measurements": {"summary": "This method failed its check, against 20 barriers for holes by photoemission on MoS₂ and WS₂ of one or more layers. A change of insulator was 1.31 eV off (root mean square), where 0.5 was allowed and predicting no change gives 1.28. The values were 1.0 eV off, and the worst, one each of TiO₂ and ZnO, 2.5 eV. Three changes of channel on silica were 0.95 eV off, against 0.57. Six conduction edges by internal photoemission were from 0.4 eV too low to 1.4 eV too high. These figures are from before hydrogen was tethered to the anions in the melt. The channel's gap, which the barrier for electrons subtracts, is unchecked, as are the density, the permittivity and the bonds.", "properties": {}}, "caveats": ["The barriers rest on the dipoles of the film's faces, which the potential and the assumed amount of hydrogen set, and the standard errors leave that out. The potential feels no long-range field, and nothing keeps a film unpolarised. So a stack's barriers are for the film's middle, between faces whose own can differ by 2 eV. An insulator that is grown on a sheet may meet it quite differently, and its screening of the sheet's gap isn't included.", "A stack has a gap if r²SCAN gives it over 0.3 eV at its one k-point. The others are averaged in, and the mean is unsound if they are the majority.", "By our own rule, a cell is partly crystallised if its cations' strongest Bragg peak is over half a perfect crystal's. Glassy ones have 0.15 to 0.4 of it, and some lie between.", "The hybrid's gaps of these glasses can miss those of real films by about 2 eV either way. Silica's is 9.9 eV against a measured 8.9 (Afanas'ev and Stesmans, 2000).", "The quick quench leaves defects in some films, such as molecules of water, or silicon with under four anions."], "against_photoemission": "This very pair wasn't compared. In the check's SiO₂ on monolayer MoS₂, the insulator's conduction edge over the channel's valence edge is 1.41 eV above one group's measured value. In the check's SiO₂ on multilayer MoS₂, the insulator's conduction edge over the channel's valence edge is 0.97 eV above one group's measured value. This design may miss by another amount.", "this_stack": {"electron_barrier_ev": 1.937, "hole_barrier_ev": 2.351, "r2scan_gap_at_one_k_point_ev": 1.863}, "mean_of_all_stacks": {"electron_barrier_ev": 0.932, "hole_barrier_ev": 3.357, "percent_with_a_gap": 100.0}, "partly_crystallised": false, "strongest_bragg_peak_of_the_cations": 0.191, "closest_pair_across_without_hydrogen": {"atoms": "S–O", "angstrom": 2.88}, "hydrogens_on_no_anion": 0, "oxygens_with_two_or_more_hydrogens": 0, "silicons_with_under_four_anions": 0, "quench_ps": 14.1, "structure_from_learned_potential": {"lattice_angstrom": [[11.0, 0.0, 0.0], [-5.5, 9.526, 0.0], [0.0, 0.0, 27.108]], "sites_fractional": [["Mo", 0.1577, 0.6666, 0.0489], ["S", 0.8227, 0.3299, 0.9913], ["S", 0.8239, 0.3311, 0.1051], ["Mo", 0.3228, 0.9977, 0.0483], ["S", 0.9925, 0.6685, 0.9918], ["S", 0.99, 0.6659, 0.106], ["Mo", 0.1567, 0.1643, 0.0474], ["S", 0.824, 0.8312, 0.9905], ["S", 0.8228, 0.8325, 0.1055], ["Mo", 0.3242, 0.4993, 0.0479], ["S", 0.9896, 0.1638, 0.99], ["S", 0.9886, 0.163, 0.1033], ["Mo", 0.49, 0.8316, 0.0484], ["S", 0.1572, 0.502, 0.991], ["S", 0.157, 0.4979, 0.1054], ["Mo", 0.4903, 0.3316, 0.0479], ["S", 0.1563, 0.997, 0.9907], ["S", 0.1568, 0.9996, 0.1057], ["Mo", 0.6575, 0.6663, 0.0479], ["S", 0.3242, 0.3328, 0.9905], ["S", 0.3233, 0.3317, 0.1051], ["Mo", 0.822, 0.9968, 0.0473], ["S", 0.4908, 0.6661, 0.9907], ["S", 0.4908, 0.6653, 0.1055], ["Mo", 0.6549, 0.1631, 0.0483], ["S", 0.3236, 0.8317, 0.9912], ["S", 0.3242, 0.8328, 0.106], ["Mo", 0.8241, 0.4994, 0.0483], ["S", 0.4892, 0.164, 0.9907], ["S", 0.4889, 0.1647, 0.1055], ["Mo", 0.9899, 0.8327, 0.0486], ["S", 0.6579, 0.4997, 0.9905], ["S", 0.6567, 0.4995, 0.1051], ["Mo", 0.9909, 0.3314, 0.0474], ["S", 0.6549, 0.9972, 0.9905], ["S", 0.6569, 0.9982, 0.1056], ["O", 0.8492, 0.8297, 0.8661], ["O", 0.6366, 0.3347, 0.2036], ["Si", 0.2484, 0.984, 0.7415], ["In", 0.7308, 0.1202, 0.6591], ["O", 0.6813, 0.5421, 0.6267], ["O", 0.4819, 0.4016, 0.5511], ["O", 0.3157, 0.5295, 0.4668], ["O", 0.3557, 0.8483, 0.475], ["O", 0.1229, 0.0323, 0.6232], ["In", 0.0303, 0.4792, 0.3162], ["O", 0.3749, 0.4191, 0.8581], ["O", 0.4921, 0.4993, 0.4025], ["O", 0.9097, 0.5557, 0.2933], ["O", 0.416, 0.0876, 0.735], ["Si", 0.9061, 0.9219, 0.3843], ["O", 0.9315, 0.1832, 0.6432], ["O", 0.5769, 0.892, 0.6255], ["In", 0.8073, 0.1183, 0.7858], ["O", 0.8096, 0.7685, 0.5261], ["O", 0.1343, 0.4559, 0.6518], ["O", 0.7062, 0.1842, 0.26], ["O", 0.21, 0.1587, 0.8845], ["O", 0.2127, 0.8642, 0.7833], ["O", 0.1683, 0.8662, 0.4061], ["O", 0.6499, 0.0812, 0.7344], ["In", 0.1383, 0.661, 0.6699], ["O", 0.7217, 0.6125, 0.7194], ["O", 0.4162, 0.8749, 0.2664], ["O", 0.5547, 0.2843, 0.4069], ["Si", 0.3954, 0.2695, 0.5129], ["O", 0.5738, 0.7331, 0.6957], ["Si", 0.3203, 0.1832, 0.2917], ["In", 0.0461, 0.4619, 0.8706], ["O", 0.8943, 0.8359, 0.4344], ["O", 0.7565, 0.8238, 0.3519], ["O", 0.1395, 0.6111, 0.4967], ["O", 0.9453, 0.636, 0.798], ["O", 0.0531, 0.2242, 0.2015], ["O", 0.1615, 0.8901, 0.6933], ["O", 0.6568, 0.4923, 0.4676], ["O", 0.8775, 0.3191, 0.822], ["Si", 0.5959, 0.2142, 0.4522], ["O", 0.719, 0.7965, 0.7791], ["Si", 0.524, 0.9151, 0.4725], ["O", 0.4951, 0.2023, 0.4992], ["Si", 0.6252, 0.6745, 0.7402], ["In", 0.6007, 0.3145, 0.6057], ["Si", 0.0326, 0.3014, 0.6821], ["O", 0.6546, 0.2671, 0.6787], ["O", 0.23, 0.3741, 0.385], ["O", 0.9154, 0.6258, 0.4775], ["Si", 0.339, 0.4249, 0.4304], ["O", 0.403, 0.6023, 0.6217], ["Si", 0.3001, 0.7774, 0.3065], ["O", 0.2027, 0.4733, 0.5571], ["Si", 0.163, 0.9202, 0.3523], ["Si", 0.0724, 0.8767, 0.6416], ["In", 0.5686, 0.8411, 0.3707], ["Si", 0.1189, 0.696, 0.7921], ["O", 0.3692, 0.9082, 0.5815], ["O", 0.9281, 0.0736, 0.395], ["O", 0.2371, 0.6134, 0.2909], ["Si", 0.5103, 0.5374, 0.831], ["Si", 0.2531, 0.4599, 0.6104], ["O", 0.1207, 0.3475, 0.29], ["Si", 0.6833, 0.7392, 0.2989], ["Si", 0.2112, 0.2955, 0.8615], ["O", 0.5759, 0.6882, 0.8582], ["O", 0.1058, 0.6003, 0.7446], ["O", 0.8808, 0.4997, 0.8945], ["Si", 0.7875, 0.4724, 0.4909], ["Si", 0.5838, 0.1898, 0.7311], ["O", 0.519, 0.6765, 0.3155], ["O", 0.0493, 0.3332, 0.4785], ["O", 0.6323, 0.1337, 0.5946], ["Si", 0.7595, 0.5169, 0.3138], ["O", 0.6364, 0.4926, 0.8358], ["In", 0.2014, 0.7051, 0.4222], ["O", 0.3345, 0.3012, 0.464], ["O", 0.9391, 0.06, 0.7584], ["O", 0.0806, 0.8782, 0.5085], ["O", 0.3479, 0.7604, 0.6816], ["O", 0.6473, 0.3546, 0.3036], ["Si", 0.9276, 0.7831, 0.4858], ["O", 0.1771, 0.8178, 0.3109], ["In", 0.2067, 0.8096, 0.5335], ["O", 0.6581, 0.0202, 0.334], ["Si", 0.803, 0.6284, 0.667], ["O", 0.3972, 0.3484, 0.3006], ["O", 0.8744, 0.2775, 0.3421], ["Si", 0.1037, 0.1673, 0.7579], ["O", 0.0755, 0.5101, 0.3907], ["In", 0.8685, 0.4544, 0.7462], ["O", 0.1003, 0.7652, 0.6106], ["O", 0.2439, 0.3122, 0.618], ["Si", 0.781, 0.144, 0.3056], ["O", 0.2661, 0.1592, 0.5462], ["O", 0.7252, 0.8402, 0.2517], ["Si", 0.2628, 0.1769, 0.6056], ["Si", 0.6039, 0.2528, 0.2566], ["O", 0.1903, 0.0853, 0.758], ["O", 0.7126, 0.6154, 0.2852], ["Si", 0.0613, 0.2007, 0.2607], ["O", 0.5865, 0.0667, 0.443], ["Si", 0.5323, 0.9684, 0.5792], ["O", 0.125, 0.3466, 0.8955], ["O", 0.146, 0.2683, 0.8065], ["O", 0.1442, 0.2713, 0.7107], ["O", 0.1667, 0.1374, 0.2652], ["O", 0.8958, 0.1064, 0.2786], ["In", 0.6617, 0.5904, 0.5519], ["In", 0.3284, 0.4835, 0.3159], ["In", 0.8461, 0.6484, 0.8603], ["O", 0.6581, 0.315, 0.7722], ["O", 0.0148, 0.9165, 0.3453], ["O", 0.1689, 0.6533, 0.8417], ["Si", 0.4686, 0.7445, 0.6565], ["O", 0.9034, 0.5607, 0.6785], ["O", 0.7213, 0.9782, 0.8433], ["O", 0.5887, 0.941, 0.5281], ["O", 0.7418, 0.5369, 0.373], ["Si", 0.7186, 0.8327, 0.8379], ["In", 0.005, 0.2856, 0.4052], ["O", 0.7554, 0.4505, 0.5497], ["O", 0.3582, 0.7847, 0.3632], ["O", 0.9041, 0.7942, 0.6538], ["O", 0.573, 0.8212, 0.4435], ["Si", 0.1688, 0.4804, 0.4991], ["O", 0.2846, 0.0815, 0.3394], ["O", 0.7625, 0.3285, 0.4653], ["O", 0.9255, 0.31, 0.7218], ["O", 0.4322, 0.1516, 0.2588], ["O", 0.4936, 0.5514, 0.7721], ["Si", 0.6102, 0.453, 0.4094], ["O", 0.4012, 0.1964, 0.6316], ["H", 0.7323, 0.4083, 0.1997], ["H", 0.4291, 0.9684, 0.2634], ["H", 0.7904, 0.9398, 0.2572], ["H", 0.9706, 0.2291, 0.1925], ["H", 0.1203, 0.0735, 0.8854], ["H", 0.6305, 0.4186, 0.8126], ["H", 0.7949, 0.3115, 0.8377], ["H", 0.8571, 0.4839, 0.9293]]}, "structure_after_r2scan": {"lattice_angstrom": [[11.0, 0.0, 0.0], [-5.5, 9.526, 0.0], [0.0, 0.0, 27.108]], "sites_fractional": [["Mo", 0.0893, 0.6664, 0.0434], ["S", 0.753, 0.3303, 0.9877], ["S", 0.7577, 0.3323, 0.1014], ["Mo", 0.256, 0.9991, 0.0445], ["S", 0.9215, 0.6685, 0.9865], ["S", 0.9237, 0.6667, 0.1018], ["Mo", 0.0903, 0.1664, 0.0444], ["S", 0.7552, 0.8326, 0.9868], ["S", 0.7556, 0.833, 0.1022], ["Mo", 0.2573, 0.4989, 0.0439], ["S", 0.9227, 0.1643, 0.9862], ["S", 0.9218, 0.1663, 0.1008], ["Mo", 0.4223, 0.8317, 0.0442], ["S", 0.091, 0.4999, 0.9857], ["S", 0.0894, 0.4991, 0.1009], ["Mo", 0.4241, 0.3322, 0.0452], ["S", 0.0891, 0.9991, 0.987], ["S", 0.0894, 0.9999, 0.1023], ["Mo", 0.5895, 0.6658, 0.0444], ["S", 0.2597, 0.3323, 0.9878], ["S", 0.2568, 0.333, 0.1023], ["Mo", 0.7551, 0.9988, 0.0441], ["S", 0.4237, 0.6658, 0.9864], ["S", 0.4225, 0.6652, 0.102], ["Mo", 0.5878, 0.1639, 0.0449], ["S", 0.2568, 0.8336, 0.9864], ["S", 0.2551, 0.8312, 0.1018], ["Mo", 0.7563, 0.5, 0.0444], ["S", 0.4226, 0.1656, 0.9872], ["S", 0.4224, 0.1644, 0.1029], ["Mo", 0.9222, 0.8336, 0.0445], ["S", 0.5894, 0.4989, 0.9868], ["S", 0.5909, 0.5002, 0.1026], ["Mo", 0.9233, 0.3323, 0.0432], ["S", 0.5883, 0.9984, 0.9866], ["S", 0.5884, 0.9976, 0.1023], ["O", 0.8601, 0.8222, 0.8688], ["O", 0.6474, 0.3401, 0.2071], ["Si", 0.2649, 0.9826, 0.7428], ["In", 0.754, 0.126, 0.6606], ["O", 0.7008, 0.5438, 0.6279], ["O", 0.4991, 0.4038, 0.5523], ["O", 0.3332, 0.5312, 0.466], ["O", 0.3738, 0.8502, 0.4759], ["O", 0.1443, 0.0341, 0.6253], ["In", 0.0481, 0.4782, 0.3159], ["O", 0.3821, 0.4182, 0.8556], ["O", 0.5107, 0.501, 0.4034], ["O", 0.927, 0.5561, 0.2946], ["O", 0.4327, 0.087, 0.7373], ["Si", 0.9231, 0.9228, 0.3857], ["O", 0.9527, 0.1843, 0.6422], ["O", 0.5947, 0.8953, 0.6269], ["In", 0.8231, 0.1136, 0.7876], ["O", 0.8301, 0.7703, 0.528], ["O", 0.1551, 0.4582, 0.6516], ["O", 0.7234, 0.1872, 0.2605], ["O", 0.2332, 0.1611, 0.8843], ["O", 0.2279, 0.8633, 0.785], ["O", 0.1843, 0.8651, 0.4078], ["O", 0.6685, 0.0826, 0.7358], ["In", 0.156, 0.6602, 0.6715], ["O", 0.7412, 0.6144, 0.7205], ["O", 0.4324, 0.875, 0.2672], ["O", 0.5741, 0.2879, 0.4086], ["Si", 0.4135, 0.2713, 0.5141], ["O", 0.5957, 0.7379, 0.6966], ["Si", 0.3367, 0.1828, 0.2938], ["In", 0.0586, 0.4602, 0.8738], ["O", 0.9125, 0.8381, 0.436], ["O", 0.773, 0.8228, 0.3537], ["O", 0.1587, 0.612, 0.4984], ["O", 0.9591, 0.6355, 0.7988], ["O", 0.0671, 0.2068, 0.1995], ["O", 0.1815, 0.8881, 0.6943], ["O", 0.6767, 0.4962, 0.4692], ["O", 0.8963, 0.3172, 0.8213], ["Si", 0.6155, 0.2177, 0.4537], ["O", 0.7357, 0.7956, 0.7811], ["Si", 0.5422, 0.9176, 0.4738], ["O", 0.5152, 0.206, 0.5009], ["Si", 0.6443, 0.6761, 0.7409], ["In", 0.6208, 0.317, 0.6066], ["Si", 0.0528, 0.3031, 0.6812], ["O", 0.6715, 0.2677, 0.6804], ["O", 0.2467, 0.3714, 0.3851], ["O", 0.9364, 0.6293, 0.4784], ["Si", 0.3563, 0.4247, 0.4304], ["O", 0.4251, 0.6052, 0.6224], ["Si", 0.3175, 0.7787, 0.308], ["O", 0.2275, 0.4745, 0.557], ["Si", 0.1802, 0.9211, 0.3541], ["Si", 0.093, 0.8773, 0.6425], ["In", 0.5867, 0.8432, 0.3718], ["Si", 0.1326, 0.6949, 0.7939], ["O", 0.3884, 0.9148, 0.5829], ["O", 0.9445, 0.0745, 0.396], ["O", 0.2549, 0.615, 0.292], ["Si", 0.5222, 0.5354, 0.8306], ["Si", 0.2752, 0.4623, 0.6108], ["O", 0.1384, 0.3492, 0.2861], ["Si", 0.7001, 0.738, 0.3007], ["Si", 0.2211, 0.2907, 0.8613], ["O", 0.5869, 0.6848, 0.8589], ["O", 0.1228, 0.5994, 0.7468], ["O", 0.8862, 0.4874, 0.893], ["Si", 0.8083, 0.4763, 0.4921], ["Si", 0.6005, 0.1896, 0.7326], ["O", 0.5357, 0.6767, 0.3167], ["O", 0.0677, 0.3345, 0.4794], ["O", 0.6536, 0.1381, 0.596], ["Si", 0.7775, 0.5171, 0.3159], ["O", 0.6463, 0.4881, 0.8366], ["In", 0.2181, 0.7041, 0.4233], ["O", 0.3523, 0.3027, 0.465], ["O", 0.95, 0.0577, 0.7542], ["O", 0.1008, 0.882, 0.5102], ["O", 0.3656, 0.7583, 0.683], ["O", 0.665, 0.3539, 0.307], ["Si", 0.948, 0.7869, 0.4872], ["O", 0.1954, 0.8203, 0.3124], ["In", 0.2265, 0.8119, 0.5345], ["O", 0.676, 0.0208, 0.334], ["Si", 0.8227, 0.63, 0.6682], ["O", 0.4143, 0.3486, 0.3017], ["O", 0.8939, 0.278, 0.3422], ["Si", 0.1153, 0.1631, 0.757], ["O", 0.0941, 0.51, 0.3907], ["In", 0.8858, 0.453, 0.7471], ["O", 0.1199, 0.7652, 0.6114], ["O", 0.2642, 0.3141, 0.6199], ["Si", 0.7987, 0.1453, 0.3056], ["O", 0.2848, 0.1605, 0.5476], ["O", 0.7463, 0.8386, 0.2533], ["Si", 0.2828, 0.1786, 0.6069], ["Si", 0.6201, 0.2547, 0.2592], ["O", 0.2028, 0.082, 0.7577], ["O", 0.7277, 0.6129, 0.2871], ["Si", 0.0775, 0.1977, 0.2597], ["O", 0.6047, 0.0696, 0.4446], ["Si", 0.5515, 0.9726, 0.5807], ["O", 0.1324, 0.3378, 0.8957], ["O", 0.1484, 0.2554, 0.8075], ["O", 0.1628, 0.2746, 0.7119], ["O", 0.1832, 0.1354, 0.2671], ["O", 0.912, 0.1067, 0.2782], ["In", 0.6795, 0.5919, 0.5527], ["In", 0.3439, 0.4829, 0.3157], ["In", 0.8573, 0.6416, 0.8615], ["O", 0.6753, 0.3156, 0.7738], ["O", 0.0318, 0.9168, 0.3468], ["O", 0.1783, 0.652, 0.8446], ["Si", 0.4887, 0.7471, 0.6576], ["O", 0.9217, 0.5607, 0.6796], ["O", 0.739, 0.9761, 0.8456], ["O", 0.6059, 0.9435, 0.5296], ["O", 0.7627, 0.5404, 0.3751], ["Si", 0.7324, 0.8284, 0.84], ["In", 0.0223, 0.2869, 0.406], ["O", 0.7756, 0.4537, 0.5508], ["O", 0.376, 0.7858, 0.3645], ["O", 0.925, 0.7955, 0.6552], ["O", 0.5918, 0.8241, 0.4448], ["Si", 0.1885, 0.4816, 0.4995], ["O", 0.3017, 0.0831, 0.3421], ["O", 0.7825, 0.3321, 0.4664], ["O", 0.9418, 0.3117, 0.7191], ["O", 0.449, 0.1506, 0.2615], ["O", 0.5105, 0.5522, 0.7716], ["Si", 0.6298, 0.4566, 0.4109], ["O", 0.4219, 0.1995, 0.6329], ["H", 0.7398, 0.4207, 0.2037], ["H", 0.4462, 0.9688, 0.2644], ["H", 0.8074, 0.939, 0.2585], ["H", 0.9812, 0.2015, 0.189], ["H", 0.1479, 0.0781, 0.8941], ["H", 0.6427, 0.4153, 0.8131], ["H", 0.8128, 0.3114, 0.8357], ["H", 0.8296, 0.4369, 0.9219]]}, "definitions": "The barrier for holes is the channel's valence edge less the insulator's, and that for electrons is the insulator's conduction edge less the channel's. By our own rule, the glass's valence edge passes over one filled level for every 20 anions, which in oxides usually puts it 0.2 to 0.7 eV under the highest, and with nitrogen can put it further. Its conduction edge passes over up to as many empty levels that are spread over fewer than ten atoms.", "run_times": ["r²SCAN and HSE06 on the channel in our DFT code, 2 runs (3 to 12 atoms): 8 to 30 s each on 16 vCPUs (AMD EPYC, Intel Xeon).", "melt, quench and vibrations of the glass with PET-MAD, 6 runs (114 atoms): 982 to 2,433 s each on 4 vCPUs (AMD EPYC, Intel Xeon).", "r²SCAN relaxation of the glass in our DFT code, 6 runs (114 atoms): 169 to 871 s each on 16 vCPUs (AMD EPYC).", "levels of the glass in our DFT code, once with HSE06 and twice with dielectric-dependent PBE0, 6 runs (114 atoms): 224 to 429 s each on 16 vCPUs (AMD EPYC, Intel Xeon).", "melt and quench of the film with PET-MAD, 16 runs (143 atoms): 878 to 2,647 s each on 4 vCPUs (AMD EPYC, Intel Xeon).", "relaxation of the sheet on the film with PET-MAD and D3, 16 runs (179 atoms): 324 to 629 s each on 4 vCPUs (AMD EPYC).", "r²SCAN+rVV10 relaxation of the stack in our DFT code, 16 runs (179 atoms): 56 to 141 s each on 16 vCPUs (AMD EPYC, Intel Xeon)."]}